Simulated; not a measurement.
{"formula": "BaGa2Si2O8", "space_group": "C2/c", "property": "relaxed structure and ground state", "method": {"name": "r²SCAN+rVV10", "program": "dft", "in_general": "The crystal is relaxed with density functional theory in a plane-wave PAW code, using r²SCAN+rVV10, with spin. That is r²SCAN, a meta-GGA functional, with the nonlocal rVV10 term for dispersion forces. DFT starts from a learned potential's guess (PET-MAD or PET-OMat) where that lies near the starting structure, and from the starting structure too where the guess goes far. A few collinear magnetic orders are tried wherever a moment survives, and the relaxation keeps the starting symmetry unless such an order lowers it. All this is at 0 K, for perfectly ordered crystals, without zero-point energy, spin–orbit coupling or a Hubbard U."}, "values": {"volume_Å3_per_atom": 14.59, "density_g_per_cm3": 4.03, "formation_energy_eV_per_atom": -2.812, "cohesive_energy_eV_per_atom": 5.94, "band_gap_eV": 4.76, "least_direct_gap_eV": 4.77, "magnetic_order": "none"}, "structure": {"cell": {"a": 13.446, "b": 13.196, "c": 8.711, "beta": 100.91}, "sites": [["Ba", "8f", 0.186, 0.2495, 0.2151], ["Ga", "8f", 0.0761, 0.1233, 0.5323], ["Ga", "8f", 0.13, 0.4341, 0.8847], ["Si", "8f", 0.0767, 0.362, 0.5187], ["Si", "8f", 0.1448, 0.0703, 0.9039], ["O", "8f", 0.0449, 0.3678, 0.9918], ["O", "8f", 0.0608, 0.1153, 0.9984], ["O", "8f", 0.1065, 0.2492, 0.4666], ["O", "8f", 0.1157, 0.4303, 0.3862], ["O", "8f", 0.1365, 0.0517, 0.3958], ["O", "8f", 0.1387, 0.3838, 0.6937], ["O", "8f", 0.142, 0.1199, 0.7334], ["O", "8f", 0.2504, 0.1162, 0.0039]], "relaxed_in": "r²SCAN+rVV10", "starting_structure": "a measured one from the Crystallography Open Database", "before_relaxation": {"space_group": "C2/c", "cell": {"a": 13.468, "b": 13.212, "c": 8.726, "beta": 100.88}, "sites": [["Ba", "8f", 0.1848, 0.2497, 0.2153], ["Ga", "8f", 0.0763, 0.1245, 0.5335], ["Ga", "8f", 0.1311, 0.4343, 0.8858], ["Si", "8f", 0.0763, 0.3628, 0.5206], ["Si", "8f", 0.144, 0.0694, 0.9024], ["O", "8f", 0.0448, 0.3687, 0.9911], ["O", "8f", 0.0597, 0.1175, 0.9943], ["O", "8f", 0.1061, 0.2502, 0.4688], ["O", "8f", 0.1159, 0.4308, 0.3897], ["O", "8f", 0.1349, 0.0521, 0.398], ["O", "8f", 0.1383, 0.3838, 0.6954], ["O", "8f", 0.1434, 0.1179, 0.7317], ["O", "8f", 0.2499, 0.1159, 0.0041]]}}, "measured": ["Measured at an unlisted temperature: a = 13.468 Å, b = 13.212 Å, c = 8.726 Å and β = 100.88° (Kroll et al., Acta Crystallographica B 34, 359, 1978; COD 2106371). The relaxed volume is 0.5% smaller. In the measured cell, the relaxed fractional coordinates put every atom within 0.05 Å of its measured place."], "notes_on_the_results": {"notes": ["Relaxed BaGa₂Si₂O₈: space group C2/c, 52 atoms in the primitive cell, 14.59 Å³ per atom, 4.03 g/cm³", "Neighbours: Ba has 9 O at 2.61 to 3.18 Å [1 more O at 3.54 Å]. Ga1 and Ga2 have 4 O at 1.80 to 1.84 Å [GaO₄, with angles of 96 to 117°]. Si1 and Si2 have 4 O at 1.61 to 1.64 Å [SiO₄ tetrahedron, angles 100 to 116°]. O1, O2, O3 and O7 have 1 Si at 1.62 to 1.63 Å, 1 Ga at 1.81 to 1.83 Å (Si–O–Ga 131 to 145°) and 1 Ba at 2.61 to 2.90 Å. O4, O5 and O6 have 1 Si at 1.61 to 1.63 Å, 1 Ga at 1.80 to 1.83 Å (Si–O–Ga 122 to 145°) and 1 Ba at 2.93 to 3.18 Å. O8 has 1 Si at 1.64 Å, 1 Ga at 1.84 Å (Si–O–Ga 137°) and 2 Ba at 2.80 and 2.85 Å. The shortest Ga–Si distance is 3.00 Å, Ba–Si 3.56 Å, Ba–Ga 3.68 Å and Ga–Ga 3.82 Å.", "Formation energy: −2.812 eV per atom, from bcc Ba (space group Im-3m), α-Ga (space group Cmce), Si (space group Fd-3m) and O₂ molecules.", "Magnetism: no moments survive from a start with parallel spins.", "Band gap (r²SCAN+rVV10): 4.76 eV, indirect, from the zone-boundary point k = (1, 0, 0) to Γ. The least direct gap is 4.77 eV, at Γ. Here k is in the reciprocal axes of the conventional cell."]}, "run_times": {"this_calculation": ["The learned potential PET-MAD, first guess at the structure, which DFT may not use (52 atoms): 23 s on 4 vCPUs (AMD EPYC).", "r²SCAN+rVV10 single point, 2 runs (52 atoms): 21 s (18 k-points, spin-polarised) and 24 s (60 k-points) on 16 vCPUs.", "r²SCAN+rVV10 relaxation (52 atoms, 18 k-points, 5 steps): 21 s on 16 vCPUs (AMD EPYC).", "r²SCAN+rVV10 single point with band energies, 2 runs (52 atoms, 18 k-points): 19 s (bands at 19 k-points) and 31 s (bands at 58 k-points) on 16 vCPUs.", "Together these used 32 vCPU-minutes."]}}